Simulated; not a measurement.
{"formula": "Tl3PuBr8", "space_group": "C222", "property": "relaxed structure and formation energy", "method": {"name": "r²SCAN+rVV10", "program": "dft", "known_error": "On compounds of Pa to Cm in our tests, with or without rVV10, it missed over 50 measured formation enthalpies by 0.07 to 0.08 eV per atom and 147 volumes by 2.2% on average."}, "notes": ["A learned potential took the relaxation's first steps, and DFT finished it. No distortion of lower symmetry was looked for, except any that an order of spins or orbitals brings, so the crystal may be unstable against one.", "The values with spin–orbit coupling rest on a further run, with no atom moved and the spins started along c. All the others leave it out. With Pa to Cm we haven't tested the coupling's effect on the formation energy against measurement, and it can differ much between functionals and between programs.", "The hull is built from a list of measured and predicted phases of these elements, in the same method. Most of those were relaxed by a learned potential and then loosely by DFT, which in a few left the potential's cell as it was.", "In our tests the cohesive energies of Th to Cm missed by up to 1 eV per atom.", "Without spin–orbit coupling, which lowers free atoms of Tl, Pb, Bi and Po, the cohesive energy is too high.", "The density takes Pu's mass number as 244.", "The states at the Fermi level are averaged over about 0.1 eV.", "A label such as Tl1 counts that element's sites, in the structure's order.", "Our list of phases has no other structure of this formula, so none was compared.", "A partly filled 5f shell has several states in r²SCAN, and a calculation can end in one that is up to 0.1 eV per atom above the lowest, with another gap and another ranking of the magnetic orders.", "The moments on plutonium are the spins alone, without the orbital moment, which opposes the spin and is usually as large or larger. The real moments on plutonium, and their order, may be quite different, or they may vanish. With five 5f electrons plutonium's real moment is about 1 μB at most, and with six it is zero, so a larger spin here doesn't mean a larger real moment.", "Plutonium has no stable isotope, so this crystal is radioactive.", "r²SCAN+rVV10 can give a metal moments that are too large, or that the real one lacks, and can choose the wrong order."], "caution": "Some of these results are doubtful; see the notes after them.", "values": {"formation_energy_eV_per_atom": -1.089, "energy_above_hull_meV_per_atom": 99, "cohesive_energy_eV_per_atom": 2.97, "band_gap_eV": 0.0, "states_at_fermi_level_per_eV_per_atom": 0.46, "unenhanced_sommerfeld_coefficient_mJ_per_K2_per_mol_of_atoms": 1.09, "density_g_per_cm3": 5.69, "volume_Å3_per_atom": 36.37, "magnetic_order": "ferromagnetic", "kind_of_order_is_decided_in_this_method": false, "net_moment_μB_per_formula_unit": 4.01, "formation_energy_with_spin_orbit_eV_per_atom": -1.059, "band_gap_with_spin_orbit_eV": 0.0, "states_at_fermi_level_with_spin_orbit_per_eV_per_atom": 0.36, "dimensions_of_bonding": 3, "is_polar": false, "nearest_neighbours_Å": {"Pu–Br": 2.77, "Tl–Br": 2.89}, "neighbours": {"Tl1": "6 Br at 3.30 Å [TlBr₆ octahedron, angles 75 to 106°]", "Tl2": "6 Br (2 at 2.89, 2 at 3.14 and 2 at 3.19 Å) [TlBr₆ octahedron, uneven bonds, angles 78 to 103°]", "Pu": "6 Br (4 at 2.77 and 2 at 2.79 Å) [PuBr₆ octahedron]", "Br1": "3 Tl (2 at 2.89 and 1 at 3.30 Å, the nearest two 168° apart)", "Br2": "1 Pu at 2.79 Å and 2 Tl at 3.19 Å", "Br3": "1 Pu at 2.77 Å and 2 Tl at 3.14 and 3.30 Å"}, "lowest_mixture_of_other_formulas": [{"formula": "Tl2PuBr6", "space_group": "P2_1/c", "share_of_atoms": 0.75, "formation_energy_eV_per_atom": -1.346, "structure_is_from": "Alexandria"}, {"formula": "Tl2Br3", "space_group": "C2/c", "share_of_atoms": 0.139, "formation_energy_eV_per_atom": -0.826, "structure_is_from": "the Materials Project"}, {"formula": "TlBr3", "space_group": "C2/m", "share_of_atoms": 0.111, "formation_energy_eV_per_atom": -0.577, "structure_is_by_analogy": true}], "energy_above_that_mixture_meV_per_atom": 99}, "structure": {"cell": {"a": 7.998, "b": 12.001, "c": 9.094}, "sites": [["Tl", "2a", 0, 0, 0], ["Tl", "4k", 0.25, 0.25, 0.7727], ["Pu", "2d", 0, 0, 0.5], ["Br", "4g", 0, 0.2752, 0], ["Br", "4h", 0, 0.2321, 0.5], ["Br", "8l", 0.2495, -0.0075, 0.7112]], "relaxed_in": "r²SCAN+rVV10", "before_relaxation": {"source": "a calculated one from the Alexandria database", "space_group": "C222", "cell": {"a": 8.381, "b": 13.255, "c": 9.276}, "sites": [["Tl", "2a", 0, 0, 0], ["Tl", "4k", 0.25, 0.25, 0.7736], ["Pu", "2d", 0, 0, 0.5], ["Br", "4g", 0, 0.25, 0], ["Br", "4h", 0, 0.2081, 0.5], ["Br", "8l", 0.2347, 0.0066, 0.7093]]}}, "notes_on_the_results": {"notes": ["Through its 6 Br, Tl1 shares edges with 4 Tl and 2 Pu. Through its 6 Br, Tl2 shares edges with 2 Tl and 2 Pu, and corners with 4 Tl (Tl–Br–Tl 168 to 172°). Through its 6 Br, Pu shares edges with 6 Tl.", "The formation energy is relative to hcp Tl, distorted δ-Pu (not its usual form, antiferromagnetic in r²SCAN+rVV10, unlike the real metal) and solid Br₂.", "The magnetic order is undecided, since the lowest states are too close to rank with confidence.", "The magnetic order is in doubt, since the runs that ranked the orders may have filled the orbitals differently.", "r²SCAN puts the filled 5f levels of plutonium too high and the empty ones too low, which can close a gap, and then makes its magnetic order unreliable. Such salts are usually insulators, so the real crystal may well have a gap."]}, "run_times": {"relaxation_and_ground_state": ["The learned potential PET-OMat, first guess at the structure, which DFT may not use (12 atoms): 10 s on 4 vCPUs (AMD EPYC).", "r²SCAN+rVV10 single point (12 atoms, 3×3×3 k-mesh, spin-polarised): 4.0 min on 4 vCPUs (Intel Xeon).", "r²SCAN+rVV10 single point, 17 runs (spin-polarised): from 32 s (12 atoms, 64 k-points, light settings) to 4.6 min (24 atoms, 96 k-points) on 16 vCPUs, summing to 22 min.", "r²SCAN+rVV10 relaxation, 5 runs (spin-polarised): from 2.5 min (12 atoms, 192 k-points, 2 steps) to 11 min (12 atoms, 72 k-points, 14 steps) on 16 vCPUs (Intel Xeon), summing to 27 min.", "r²SCAN+rVV10 relaxation, 2 runs (24 atoms, spin-polarised, 8 steps): 16 min (54 k-points) and 18 min (96 k-points) on 32 vCPUs (Intel Xeon).", "r²SCAN+rVV10 single point with band energies (12 atoms, 192 k-points, bands at 106 k-points, spin-polarised): 6.3 min on 16 vCPUs (Intel Xeon).", "r²SCAN+rVV10 single point with density of states (12 atoms, 48 k-points, 384-point k-mesh for the density of states, spin-polarised): 65 s on 16 vCPUs (Intel Xeon).", "r²SCAN+rVV10+SOC single point with density of states (12 atoms, 48 k-points, 384-point k-mesh for the density of states): 12 min on 16 vCPUs (Intel Xeon).", "Together these used 36 vCPU-hours."]}}